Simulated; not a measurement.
{"material": "Pmmn CuTe(001) on Fm-3m HfN(100)", "family": "joints between two conductors", "design": {"substrate": "HfN", "film": "CuTe", "fit": 1}, "method": "One abrupt interface between two stoichiometric slabs in vacuum, at 0 K, with the film strained to the substrate. Indices are on the axes of each space group's standard setting. Each crystal was relaxed beforehand in r²SCAN+rVV10 in VASP. The learned potential PET-MAD ranked its faces and endings, and with D3 chose the arrangement, and but for magnetic metals and some other magnets set the film's thinning and inner displacements and each slab's far face, which DFT holds as they are. r²SCAN+rVV10 in our DFT code (PAW, 480 eV, dipole correction) relaxed up to 6 Å on each side of the interface, and the same atoms of each slab alone, for up to three pairs of endings. The values are those of the pair with the highest work of separation less the cost of its two cuts, which is the potential's less what the bare slabs gain in DFT.", "check_against_measurements": {"summary": "The works were compared with published values for 30 pairs. The 6 pairs of solid elements, whose values rest on estimated surface energies, were 0.27 J/m² off (root mean square), but the 24 of a metal on a carbide, nitride or boride, mostly measured as liquid drops and then raised by 28% (the median by which the solid metals' calculated surface energies exceed their liquids' measured surface tensions), were 1.3 J/m² too high on average, and their differences hardly beat predicting none (1.15 against 1.26 J/m²). The work functions of 41 faces, nearly all of elements, were 0.31 eV off, and 0.11 eV too low on average. Works between other compounds, and the distance, are unchecked. About a fifth of the library was added after this comparison: most of its magnets, ordered alloys and semimetals, every crystal of over 24 atoms, and those with Pr, Nd or a noble gas.", "properties": {"work of separation": {"bar": "missed, with an error in a change of 1.18 J/m², against a bar of 0.45 and 1.44 for predicting no change", "least_change_taken_as_resolved": "1.45 J/m²"}, "contact potential": {"bar": "missed, with an error in a change of 0.41 eV, against a bar of 0.30 and 0.82 for predicting no change", "least_change_taken_as_resolved": "0.45 eV"}}}, "warnings": ["Nothing tests how far the two crystals would react in time, or whether this interface could be grown. Other faces, endings or oxygen contents can give very different values."], "substrate": {"formula": "HfN", "space_group": "Fm-3m", "lattice_lengths_A": [4.514, 4.514, 4.514], "face": "(100)", "cells_in_the_ending": 1, "outer_planes_before_relaxing": "HfN, HfN at 2.3 Å", "on_the_relaxed_bare_face": "each element's outermost atom lies at a depth of 0.0 Å for N and 0.2 Å for Hf", "bare_work_function_eV": 2.2}, "film": {"formula": "CuTe", "space_group": "Pmmn", "lattice_lengths_A": [3.195, 3.984, 7.101], "face": "(001)", "cells_in_the_ending": 1, "outer_planes_before_relaxing": "Te, Cu at 1.7 Å, Cu at 2.2 Å", "on_the_relaxed_bare_face": "each element's outermost atom lies at a depth of 0.0 Å for Te and 1.7 Å for Cu", "note": "The lattice lengths are the unstrained crystal's, and the bare levels the strained film's.", "bare_work_function_eV": 4.69}, "fit": "4 cells of CuTe(001) on 5 of HfN(100), with [100] along [011], in 50.9 Å² and 92 atoms; the film is strained by +0.1% and −0.1% in the plane and −0.5% along its normal", "values": {"work_of_separation_J_per_m2": 1.43, "shortest_distance_across_A": 2.99, "contact_potential_eV": 2.49}, "standard_errors": {}, "definitions": {"work_of_separation_J_per_m2": "The energy to part the interface into two relaxed slabs, with the film still strained.", "shortest_distance_across_A": "The shortest distance between an atom of the substrate and one of the film.", "contact_potential_eV": "The film's work function less the substrate's, on the bare faces that join."}, "search": ["the learned potential PET-MAD, with D3's dispersion, relaxed 32 placings, and has a work of separation of 1.44 J/m² for this one", "HfN ends, before relaxing and in one cell of its face, in HfN, HfN at 2.3 Å", "CuTe ends, before relaxing and in one cell of its face, in Te, Cu at 1.7 Å, Cu at 2.2 Å"], "other_endings": [], "bonding": "shortest distance across 2.99 Å (Te–Hf, the film's atom first); contacts within 1.17 times their covalent radii and 0.7 Å of both atoms' shortest: Te–Hf 9.8 per nm² at 2.99–3.21 Å", "structure": {"cell_A": [[3.192, 0.0, 0.0], [0.0, 15.96, 0.0], [0.0, 0.0, 38.4]], "symbols": "Hf N Hf N Hf N Hf N Hf N Hf N Hf N Hf N Hf N Hf N Hf N Hf N Hf N Hf N Hf N Hf N Hf N Hf N Hf N Hf N Hf N Hf N Hf N Hf N Hf N Hf N Hf N Hf N Hf N Hf N Te Cu Cu Te Te Cu Cu Te Te Cu Cu Te Te Cu Cu Te Te Cu Cu Te Te Cu Cu Te Te Cu Cu Te Te Cu Cu Te", "substrate_atoms": 60, "positions_from_the_learned_potential_A": [[1.6, 1.6, 6.89], [0.01, 15.96, 6.69], [0.0, 15.96, 9.05], [1.6, 1.6, 9.03], [1.6, 1.6, 11.3], [0.0, 0.0, 11.3], [3.19, 0.0, 13.59], [1.6, 1.59, 13.53], [1.59, 1.6, 15.82], [3.19, 0.0, 15.91], [3.19, 0.0, 18.13], [1.6, 1.62, 18.08], [1.6, 4.79, 6.89], [0.01, 3.19, 6.69], [0.0, 3.19, 9.05], [1.6, 4.79, 9.03], [1.6, 4.79, 11.3], [0.0, 3.19, 11.3], [3.19, 3.19, 13.58], [1.6, 4.78, 13.52], [1.59, 4.79, 15.78], [3.19, 3.2, 15.89], [0.0, 3.21, 18.09], [1.6, 4.83, 18.01], [1.6, 7.98, 6.89], [0.01, 6.38, 6.69], [0.0, 6.38, 9.05], [1.6, 7.98, 9.03], [1.6, 7.98, 11.3], [0.0, 6.38, 11.3], [3.19, 6.38, 13.56], [1.6, 7.98, 13.5], [1.59, 7.98, 15.74], [3.19, 6.39, 15.88], [3.19, 6.4, 18.06], [1.6, 7.98, 17.92], [1.6, 11.17, 6.89], [0.01, 9.58, 6.69], [0.0, 9.57, 9.05], [1.6, 11.17, 9.03], [1.6, 11.17, 11.3], [0.0, 9.58, 11.3], [3.19, 9.58, 13.56], [1.6, 11.18, 13.52], [1.59, 11.17, 15.78], [3.19, 9.57, 15.88], [3.19, 9.57, 18.06], [1.6, 11.13, 18.02], [1.6, 14.36, 6.89], [0.01, 12.77, 6.69], [0.0, 12.77, 9.05], [1.6, 14.36, 9.03], [1.6, 14.36, 11.3], [0.0, 12.77, 11.3], [3.19, 12.78, 13.58], [1.6, 14.37, 13.53], [1.59, 14.37, 15.82], [3.19, 12.77, 15.89], [0.0, 12.75, 18.09], [1.6, 14.35, 18.08], [1.59, 2.04, 31.71], [1.59, 0.04, 30.05], [0.0, 2.05, 29.53], [3.18, 0.05, 27.88], [1.59, 2.07, 24.88], [1.58, 0.04, 23.31], [3.18, 2.02, 22.75], [3.18, 0.04, 21.09], [1.59, 14.01, 31.71], [1.59, 12.01, 30.05], [0.0, 14.02, 29.53], [3.18, 12.02, 27.88], [1.59, 13.99, 24.89], [1.59, 12.04, 23.21], [3.19, 14.02, 22.76], [3.19, 12.11, 21.0], [1.59, 10.02, 31.71], [1.59, 8.02, 30.05], [0.0, 10.03, 29.53], [3.18, 8.03, 27.88], [1.59, 9.96, 24.71], [1.59, 8.02, 23.0], [3.19, 10.04, 22.59], [3.19, 8.03, 20.8], [1.59, 6.03, 31.71], [1.59, 4.03, 30.05], [0.0, 6.04, 29.53], [3.18, 4.04, 27.88], [1.59, 6.08, 24.7], [1.58, 4.01, 23.19], [3.19, 6.0, 22.59], [3.18, 3.93, 20.98]], "relaxed_positions_A": [[1.6, 1.6, 6.89], [0.01, 15.96, 6.69], [0.0, 15.96, 9.05], [1.6, 1.6, 9.03], [1.6, 1.6, 11.3], [0.0, 0.0, 11.3], [3.19, 0.0, 13.61], [1.6, 1.6, 13.5], [1.6, 1.6, 15.78], [3.19, 0.0, 15.91], [3.19, 0.0, 18.09], [1.59, 1.61, 18.05], [1.6, 4.79, 6.89], [0.01, 3.19, 6.69], [0.0, 3.19, 9.05], [1.6, 4.79, 9.03], [1.6, 4.79, 11.3], [0.0, 3.19, 11.3], [3.19, 3.19, 13.61], [1.6, 4.79, 13.49], [1.6, 4.79, 15.76], [3.19, 3.19, 15.9], [-0.0, 3.21, 18.07], [1.59, 4.82, 18.0], [1.6, 7.98, 6.89], [0.01, 6.38, 6.69], [0.0, 6.38, 9.05], [1.6, 7.98, 9.03], [1.6, 7.98, 11.3], [0.0, 6.38, 11.3], [3.19, 6.38, 13.6], [1.6, 7.98, 13.49], [1.6, 7.98, 15.75], [3.19, 6.39, 15.9], [3.19, 6.39, 18.06], [1.59, 7.98, 17.95], [1.6, 11.17, 6.89], [0.01, 9.58, 6.69], [0.0, 9.57, 9.05], [1.6, 11.17, 9.03], [1.6, 11.17, 11.3], [0.0, 9.58, 11.3], [3.19, 9.58, 13.6], [1.6, 11.18, 13.49], [1.6, 11.17, 15.76], [3.19, 9.58, 15.9], [3.19, 9.57, 18.06], [1.59, 11.15, 18.01], [1.6, 14.36, 6.89], [0.01, 12.77, 6.69], [0.0, 12.77, 9.05], [1.6, 14.36, 9.03], [1.6, 14.36, 11.3], [0.0, 12.77, 11.3], [3.19, 12.77, 13.61], [1.6, 14.37, 13.5], [1.6, 14.37, 15.78], [3.19, 12.77, 15.9], [-0.0, 12.76, 18.07], [1.59, 14.35, 18.05], [1.59, 2.03, 31.93], [1.6, 0.04, 30.27], [0.01, 2.04, 29.75], [3.19, 0.04, 28.1], [1.59, 2.05, 24.9], [1.59, 0.04, 23.31], [3.18, 2.03, 22.74], [3.18, 0.04, 21.07], [1.59, 14.0, 31.93], [1.6, 12.01, 30.27], [0.01, 14.01, 29.75], [3.19, 12.01, 28.1], [1.59, 14.0, 24.9], [1.59, 12.04, 23.24], [3.19, 14.01, 22.75], [3.19, 12.05, 21.01], [1.59, 10.01, 31.93], [1.6, 8.02, 30.27], [0.01, 10.02, 29.75], [3.19, 8.02, 28.1], [1.59, 9.98, 24.76], [1.59, 8.02, 23.08], [3.19, 10.02, 22.64], [3.19, 8.02, 20.83], [1.59, 6.02, 31.93], [1.6, 4.03, 30.27], [0.01, 6.03, 29.75], [3.19, 4.03, 28.1], [1.59, 6.06, 24.76], [1.59, 4.01, 23.23], [3.19, 6.02, 22.64], [3.19, 3.99, 20.99]], "largest_force_eV_per_A": 0.01}, "run_times": ["structure search with the learned potential PET-MAD and D3 (92 atoms): 94 s on 16 vCPUs (AMD EPYC).", "r²SCAN+rVV10 relaxation of a slab in our DFT code, 3 runs (32 to 92 atoms): 74 to 511 s each on 16 vCPUs (Intel Xeon).", "r²SCAN+rVV10 single point of a slab in our DFT code, 3 runs (32 to 92 atoms): 66 to 184 s each on 16 vCPUs (Intel Xeon)."]}